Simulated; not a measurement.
{"formula": "MgCoIn2", "space_group": "Cmcm", "property": "electric field gradients and quadrupole couplings", "method": {"name": "r²SCAN", "program": "dft", "known_error": "In our tests on 74 crystals, none a known magnet or with a U, 83 quadrupole couplings lay typically 10% from the measured ones, but small ones can be far off, and in four salts with nearly degenerate d orbitals Fe's Mössbauer splittings were mostly 1.6 to 3 times too large."}, "notes": ["The gradients are for atoms at rest. Vzz is the tensor's principal value of largest size. A coupling is the size of eQVzz/h, for the isotope's tabulated quadrupole moment Q (Stone, IAEA, INDC(NDS)-0833, 2021).", "Spin–orbit coupling is left out, which can move the gradients at and beside In. In our tests it moved some heavy elements' by next to nothing, and Bi's in Bi₂Se₃ by over half.", "The gradients are those of the magnetic state, whose order, uneven filling of the orbitals or slight distortion can give a site a gradient or an asymmetry that the structure's symmetry forbids. Where it makes a site's atoms differ, the largest is given. An NQR line leaves out the hyperfine field of that order, which would split it.", "The remaining notes are on the crystal's structure and ground state.", "r²SCAN puts the magnetic metals Cr, Fe and Co too low in energy beside many of their compounds, so one that has been made can seem unstable, most of all where that element is among its competing phases.", "r²SCAN can give a metal moments that are too large, or that the real one lacks, and can choose the wrong order."], "caution": "Some of these results are doubtful; see the notes after them.", "structure": {"cell": {"a": 3.512, "b": 10.184, "c": 8.54}, "sites": [["Mg", "4c", 0, 0.059, 0.25], ["Co", "4c", 0, 0.7654, 0.25], ["In", "8f", 0, 0.3606, 0.0487]], "relaxed_in": "r²SCAN", "starting_structure": "a calculated one from the Alexandria database"}, "values": {"sites": {"Mg": {"Vzz_1e21_V_per_m2": 1.48, "asymmetry": 0.93, "isotope": "25Mg", "quadrupole_coupling_size_MHz": 7.13, "highest_NQR_line_MHz": 1.91}, "Co": {"Vzz_1e21_V_per_m2": -2.81, "asymmetry": 0.71, "isotope": "59Co", "quadrupole_coupling_size_MHz": 28.5, "highest_NQR_line_MHz": 5.78}, "In": {"Vzz_1e21_V_per_m2": -9.84, "asymmetry": 0.74, "Vzz_axis": "at 45° to its shortest bond (to Co)", "isotope": "115In", "quadrupole_coupling_size_MHz": 184, "highest_NQR_line_MHz": 29.2}}}, "ground_state": {"method": "r²SCAN", "program": "dft", "energy_above_hull_meV_per_atom": 85, "magnetic_order": "ferromagnetic"}, "notes_on_the_results": {"notes": ["By Löwdin's projections, In's p orbital along the axis of Vzz holds 0.99 electrons, and the two across it 0.77 each on average. These counts move charge from anions to cations, so they compare only between sites with like neighbours, and to about 0.03 electron. In our tests such counts followed large changes of a gradient, but not always those of about 10%.", "At Mg and Co, a coarser mesh of k-points may change the gradient by up to a quarter, or by 0.04 × 10²¹ V/m² where it is small.", "Where the asymmetry is near 1, Vzz's sign and axis say little."]}, "run_times": {"this_property": ["r²SCAN single point with electric field gradients, 2 runs (8 atoms, spin-polarised): 40 s (1,280 k-points) and 97 s (2,688 k-points) on 16 vCPUs (AMD EPYC).", "r²SCAN single point (8 atoms, 600 k-points, spin-polarised): 35 s on 16 vCPUs (AMD EPYC).", "Together these used 46 vCPU-minutes."]}}